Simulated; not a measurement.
{"formula": "YAlO3", "space_group": "Pnma", "property": "the elastic constants, and the bulk, shear and Young's moduli", "method": {"name": "small strains, starting from the crystal as relaxed in BEEF-vdW", "program": "VASP 6.6.1", "run_in": "BEEF-vdW", "as_run": ["VASP strained the relaxed crystal, in BEEF-vdW."], "in_general": "The cell is strained slightly along each independent direction, its atoms are relaxed, and the elastic constants are read from the stresses, in the ground state's own method and magnetic order. The moduli are Hill's means for a dense polycrystal at 0 K. They say how a perfect crystal gives at first, and nothing of when it yields or breaks. Our DFT code, VASP or ABINIT gives the forces and stresses, and our own scripts fit the constants to them. Outside our DFT code they also relax the atoms, and they correct VASP's stress for its cutoff."}, "notes": ["VASP strained the relaxed crystal, in BEEF-vdW."], "structure": {"cell": {"a": 5.385, "b": 7.457, "c": 5.231}, "sites": [["Y", "4c", 0.0529, 0.25, 0.4878], ["Al", "4a", 0, 0, 0], ["O", "4c", 0.4758, 0.25, 0.5873], ["O", "8d", 0.2056, 0.5459, 0.7053]], "relaxed_in": "BEEF-vdW", "starting_structure": "a calculated one from the Materials Project"}, "values": {"bulk_modulus_in_GPa": 188, "shear_modulus_in_GPa": 114, "Young's_modulus_in_GPa": 285}, "notes_on_the_results": {"notes": ["Elastic constants in GPa (atoms relaxed under strains of about 1%, x along a and y in the plane of a and b): C₁₁ = 294, C₁₂ = 130, C₁₃ = 110, C₂₂ = 316, C₂₃ = 126, C₃₃ = 359, C₄₄ = 133, C₅₅ = 94.2, C₆₆ = 155.", "A polycrystal, by Hill's mean: bulk modulus 188 GPa, shear modulus 114 GPa, Young's modulus 285 GPa, Poisson's ratio 0.25."]}, "run_times": {"this_calculation": ["The learned potential PET-OMat, finite-difference Hessian to precondition DFT's relaxation, 7 runs (20 atoms): 10 to 13 s each on 4 vCPUs, summing to 82 s.", "VASP, BEEF-vdW relaxation in a fixed cell for the elastic constants, 7 runs (20 atoms, 96 k-points): from 3.6 min (4 steps) to 8.6 min (8 steps) on 32 vCPUs, summing to 42 min.", "Together these used 22 vCPU-hours."]}}